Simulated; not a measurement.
{"formula": "K2PbI4", "space_group": "Cmmm", "property": "electric field gradients and quadrupole couplings", "method": {"name": "r²SCAN+rVV10", "program": "dft", "known_error": "In our tests on 74 crystals, 83 quadrupole couplings of various elements lay typically 10% from the measured ones, and within 25% four times in five, though small ones can be far off."}, "notes": ["The gradients are for atoms at rest. Vzz is the tensor's principal value of largest size. A coupling is the size of eQVzz/h, for the isotope's tabulated quadrupole moment Q (Stone, IAEA, INDC(NDS)-0833, 2021). A site's number counts its element's sites in the structure's order.", "Spin–orbit coupling is left out, which can move the gradients at and beside Pb and I. In our tests it moved some heavy elements' by next to nothing, and Bi's in Bi₂Se₃ by over half.", "We haven't compared a gradient at Pb with measurement, so the known error doesn't cover it.", "The remaining notes are on the crystal's structure and ground state.", "Without spin–orbit coupling, the gap in r²SCAN+rVV10 of a halide of Tl or Pb is typically about 10% too narrow.", "With spin–orbit coupling a gap in r²SCAN+rVV10 is usually too narrow, so it needn't be nearer the real one than the gap without."], "structure": {"cell": {"a": 10.011, "b": 13.848, "c": 4.739}, "sites": [["K", "4e", 0.25, 0.25, 0], ["Pb", "2c", 0.5, 0, 0.5], ["I", "4g", 0.2752, 0, 0], ["I", "4j", 0, 0.2656, 0.5]], "relaxed_in": "r²SCAN+rVV10", "starting_structure": "a calculated one from the Alexandria database"}, "values": {"sites": {"K": {"Vzz_1e21_V_per_m2": -0.53, "asymmetry": 0.33, "isotope": "39K", "quadrupole_coupling_size_MHz": 0.775, "highest_NQR_line_MHz": 0.394}, "Pb": {"Vzz_1e21_V_per_m2": 2.87, "asymmetry": 0.62}, "I1": {"Vzz_1e21_V_per_m2": -14.5, "asymmetry": 0.32, "Vzz_axis": "along b (towards a neighbouring K)", "isotope": "127I", "quadrupole_coupling_size_MHz": 241, "highest_NQR_line_MHz": 70.8}, "I2": {"Vzz_1e21_V_per_m2": 14.3, "asymmetry": 0.27, "Vzz_axis": "along b (towards a neighbouring Pb)", "isotope": "127I", "quadrupole_coupling_size_MHz": 238, "highest_NQR_line_MHz": 70.6}}}, "ground_state": {"method": "r²SCAN+rVV10", "program": "dft", "energy_above_hull_meV_per_atom": 18, "magnetic_order": "none"}, "notes_on_the_results": {"notes": ["By Löwdin's projections, I1's p orbital along the axis of Vzz holds 1.91 electrons, and the two across it 1.77 each on average; I2's p orbital along the axis of Vzz holds 1.77 electrons, and the two across it 1.91 each on average. These counts move charge from anions to cations, so they compare only between sites with like neighbours, and to about 0.03 electron. In our tests an imbalance of under 0.2 electron followed the gradient poorly.", "The remaining notes are on the crystal's structure and ground state.", "Another structure of this formula, one built by analogy with a form of Rb₂PbI₄, in space group Pbam, lies 16 meV per atom below the crystal."]}, "run_times": {"this_property": ["r²SCAN+rVV10 single point with electric field gradients (7 atoms, 120 k-points): 28 s on 4 vCPUs (Intel Xeon).", "r²SCAN+rVV10 single point (7 atoms, 120 k-points): 38 s on 4 vCPUs (Intel Xeon).", "Together these used 4.4 vCPU-minutes."]}}